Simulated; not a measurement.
{"formula": "RbK2GaSb2", "space_group": "Ibam", "property": "orbital make-up of the electronic states", "method": {"name": "r²SCAN+rVV10, with Löwdin's projections of the states", "program": "our DFT code", "known_error": "In our tests on 61 crystals, our DFT code and VASP agreed within 0.05 eV on a centre and 1 point on a share nine times in ten, but another choice of orbitals often changes a share by 10 to 60% of itself, and typically moves a centre by 0.1 eV, or by 0.3 for an early metal's d and 0.7 for a metal's p."}, "notes": ["Our DFT code projects the states on free atoms' orbitals, made orthogonal by Löwdin's method, and our own script averages over energy, so counts and shares are approximate.", "A shell's centre is the mean energy of the middle 80% of its filled states, over all its element's atoms, and its marks are the means around their 10% and 90% points. Its count includes its share of the bonds, so a formally empty shell has one too.", "Energies are from the valence-band top, and states are counted down to −17 eV. A shell may have gaps between its marks, so its centre is a mean and needn't be a level. Weight in a distant band can pull a mark far out, and the centre too.", "The shares of the highest filled and the lowest empty state are means over any states that are degenerate with them. Those within 0.3 eV can differ, since a flatter band nearby can outweigh that state.", "These states are calculated without spin–orbit coupling, which would split Rb 4p and Sb 5p.", "The remaining notes are on the crystal's structure and ground state.", "Without spin–orbit coupling, a narrow gap in r²SCAN+rVV10 of a compound of Sb, Te, Hg or Tl can be too wide as well as too narrow."], "caution": "Some of these results are doubtful; see the notes after them.", "structure": {"cell": {"a": 9.007, "b": 14.138, "c": 7.271}, "sites": [["Rb", "4a", 0, 0, 0.25], ["K", "8j", 0.1781, 0.3244, 0], ["Ga", "4b", 0.5, 0, 0.25], ["Sb", "8j", 0.177, 0.5924, 0]], "relaxed_in": "r²SCAN+rVV10", "starting_structure": "a calculated one from the Open Quantum Materials Database"}, "values": {"filled_shells": {"Rb 4p": {"electrons_per_atom": 6.0, "centre_eV": -12.42, "lower_mark_eV": -12.8, "upper_mark_eV": -12.2}, "K 3p": {"electrons_per_atom": 6.0, "centre_eV": -14.71, "lower_mark_eV": -14.8, "upper_mark_eV": -14.6}, "Ga 4s": {"electrons_per_atom": 1.2, "centre_eV": -6.1, "lower_mark_eV": -9.7, "upper_mark_eV": -4.2}, "Ga 4p": {"electrons_per_atom": 2.1, "centre_eV": null, "lower_mark_eV": null, "upper_mark_eV": -0.9}, "Sb 5s": {"electrons_per_atom": 1.6, "centre_eV": -8.18, "lower_mark_eV": -9.6, "upper_mark_eV": -4.8}, "Sb 5p": {"electrons_per_atom": 4.2, "centre_eV": -1.19, "lower_mark_eV": -3.8, "upper_mark_eV": -0.2}}, "shares_within_0.3_eV_of_the_valence_band_top_percent": {"Sb 5p": 90, "Ga 4p": 2, "the rest": 8}, "shares_within_0.3_eV_of_the_conduction_band_bottom_percent": {"Sb 5p": 30, "Ga 4s": 24, "Ga 4p": 3, "Sb 5s": 3, "the rest": 40}, "shares_of_the_highest_filled_state_percent": {"Sb 5p": 92, "the rest": 7}, "shares_of_the_lowest_empty_state_percent": {"Sb 5p": 26, "Ga 4s": 24, "Ga 4p": 3, "Sb 5s": 3, "the rest": 45}}, "ground_state": {"method": "r²SCAN+rVV10", "program": "our DFT code", "energy_above_hull_meV_per_atom": 29, "magnetic_order": "none"}, "notes_on_the_results": {"notes": ["Part of Ga 4p lies far down, among the s bands, which pull its lower mark down to −8.7 eV, and can pull its centre too, which comes out at −3.44 eV, so neither is given as a value.", "The highest energy at which Rb 4p holds most of the states is −12.03 eV, and the next band begins 2.10 eV above that. The highest energy at which K 3p holds most of the states is −14.58 eV, and the next band begins 1.60 eV above that.", "The rest of the states lies in shells that aren't named, such as most elements' outer s, or in no orbital, as between the atoms. At the conduction-band bottom it is so large that the named shells are a poor description. Most metals' empty p shells aren't projected on, so their neighbours' counts and shares take in part of that weight."]}, "run_times": {"this_property": ["Our DFT code, r²SCAN+rVV10 single point with density of states (12 atoms, 5×5×5 k-mesh, 9×9×9 k-mesh for the density of states): 65 s on 16 vCPUs (Intel Xeon)."]}}